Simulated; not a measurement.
{"formula": "Zr3TiZn8", "space_group": "R3m", "property": "electric field gradients and quadrupole couplings", "method": {"name": "r²SCAN", "program": "dft", "known_error": "In our tests on 74 crystals, none a known magnet or with a U, 83 quadrupole couplings lay typically 10% from the measured ones, but small ones can be far off, and in four salts with nearly degenerate d orbitals Fe's Mössbauer splittings were mostly 1.6 to 3 times too large."}, "notes": ["The gradients are for atoms at rest. Vzz is the tensor's principal value of largest size. A coupling is the size of eQVzz/h, for the isotope's tabulated quadrupole moment Q (Stone, IAEA, INDC(NDS)-0833, 2021). A site's number counts its element's sites in the structure's order.", "The gradients are those of the magnetic state, whose order, uneven filling of the orbitals or slight distortion can give a site a gradient or an asymmetry that the structure's symmetry forbids. Where it makes a site's atoms differ, the largest is given. An NQR line leaves out the hyperfine field of that order, which would split it.", "The remaining notes are on the crystal's structure and ground state.", "r²SCAN can give a metal moments that are too large, or that the real one lacks, and can choose the wrong order."], "caution": "Some of these results are doubtful; see the notes after them.", "values": {"sites": {"Zr1": {"Vzz_1e21_V_per_m2": -1.31, "asymmetry": 0.0, "isotope": "91Zr", "quadrupole_coupling_size_MHz": 5.59, "highest_NQR_line_MHz": 1.68}, "Zr2": {"Vzz_1e21_V_per_m2": -0.2, "asymmetry": 0.0, "isotope": "91Zr", "quadrupole_coupling_size_MHz": 0.839, "highest_NQR_line_MHz": 0.252}, "Zr3": {"Vzz_1e21_V_per_m2": 1.48, "asymmetry": 0.0, "isotope": "91Zr", "quadrupole_coupling_size_MHz": 6.28, "highest_NQR_line_MHz": 1.88}, "Ti": {"Vzz_1e21_V_per_m2": -0.01}, "Zn1": {"Vzz_1e21_V_per_m2": 2.7, "asymmetry": 0.0, "Vzz_axis": "along c", "isotope": "67Zn", "quadrupole_coupling_size_MHz": 7.96, "highest_NQR_line_MHz": 2.39}, "Zn2": {"Vzz_1e21_V_per_m2": 3.44, "asymmetry": 0.0, "Vzz_axis": "along c", "isotope": "67Zn", "quadrupole_coupling_size_MHz": 10.1, "highest_NQR_line_MHz": 3.04}, "Zn3": {"Vzz_1e21_V_per_m2": 2.92, "asymmetry": 0.38, "Vzz_axis": "at 39° to its shortest bond (to Zn)", "isotope": "67Zn", "quadrupole_coupling_size_MHz": 8.6, "highest_NQR_line_MHz": 2.51}, "Zn4": {"Vzz_1e21_V_per_m2": 3.26, "asymmetry": 0.33, "Vzz_axis": "at 32° to its shortest bond (to Zn)", "isotope": "67Zn", "quadrupole_coupling_size_MHz": 9.61, "highest_NQR_line_MHz": 2.83}}}, "structure": {"cell": {"a": 5.154, "c": 25.272}, "sites": [["Zr", "3a", 0, 0, 0], ["Zr", "3a", 0, 0, 0.1264], ["Zr", "3a", 0, 0, 0.5036], ["Ti", "3a", 0, 0, 0.6267], ["Zn", "3a", 0, 0, 0.3142], ["Zn", "3a", 0, 0, 0.814], ["Zn", "9b", 0.167, 0.833, 0.3968], ["Zn", "9b", 0.1665, 0.8335, 0.8981]], "relaxed_in": "r²SCAN", "starting_structure": "a calculated one from the Materials Project"}, "ground_state": {"method": "r²SCAN", "program": "dft", "energy_above_hull_meV_per_atom": 2, "magnetic_order": "ferromagnetic"}, "notes_on_the_results": {"notes": ["At Zr1, Zr2, Zr3 and Ti, a coarser mesh of k-points may change the gradient by up to a quarter, or by 0.04 × 10²¹ V/m² where it is small.", "At Ti the asymmetry comes out as 0.00, and 49Ti's coupling and highest NQR line as 0.054 and 0.011 MHz. Only Vzz is given as a value, and it shows only that the gradient is near zero, since in a metal so small a one may be mostly the k-mesh's noise."]}, "run_times": {"this_property": ["r²SCAN single point with electric field gradients, 2 runs (12 atoms, spin-polarised): 48 s (500 k-points) and 88 s (1,323 k-points) on 16 vCPUs (AMD EPYC)."]}}